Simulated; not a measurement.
{"property": "core-level binding energies and their shifts (XPS)", "surface": "bare RuAl(110)", "species": "BuSH (butanethiol), after a reaction on the surface. It is split into C4H9S (bonded to the surface's Ru) and H (bonded to the surface's Ru). Within the adsorbate 1 S–H bond opened.", "structure_from": "r²SCAN+rVV10 in our DFT code relaxed it, after a search with a learned potential. That search was for the whole adsorbate and met this product on the way, so other products may lie lower, and the barrier to it wasn't calculated. In that functional it lies at -3.36 eV from the clean slab and the free adsorbate.", "series": ["Core levels of the products of the adsorption of H2S and the thiols, RSH, on bare RuAl(110), changing the group R", "Core levels of the products of the adsorption of BuSH on bare silicides and aluminides, changing the compound"], "slab": "The slab was cut from the bulk crystal, with 4 atomic layers. The lowest 2 are held at the bulk's places. Here its cell has 32 Ru, 32 Al, 4 C, S and 10 H in all, on 1.00 nm², which makes 1.00 of the added species per nm².", "definition": "A binding energy is the energy that takes one electron out of that atom's core shell, with the other electrons relaxed and the nuclei held, as in the main line of an X-ray photoelectron spectrum (XPS). It counts from the Fermi level. For a shift from a gas, the clean face's work function is added. A shift is this line less the other, so that a positive one is a higher binding energy. Its initial-state part is the change in the depth of the shell's Kohn–Sham level without a hole, and its final-state part is the rest, which is negative where the hole is better screened. Satellites, multiplets and vibrations are left out.", "method": "Plane-wave PAW DFT in VASP 6.6.1, in r²SCAN, RPBE and PBEsol, all on that one structure, with a cutoff of 450 eV, real-space projectors, Gaussian smearing of 0.15 eV, a Γ-centred 3×3 mesh, and the Coulomb kernel cut off across the vacuum. The PAW files are Ru, Al_GW, C, S_GW and H. Each energy is the difference of two self-consistent total energies, with and without the hole (ΔSCF). The hole is spherical and has no spin, and the rest of the core is frozen. The runs have no spin. The electron goes to the Fermi level. Our own classical correction, for a charge and its mirror image with the calculated dipole, takes out the repulsion of the hole's periodic images. Charges are Bader's, from critic2, and count the hole's own. They're only a rough guide to a shift, since a hole makes its atom's basin swell, and the border between two atoms of one element moves easily. So a species' gain of Bader electrons overstates what the hole draws from the slab, most of all where its atom is bonded to the surface. A bond here is a distance within about 0.4 Å of the sum of two covalent radii.", "scale": "The calculation gives only differences, so each functional is made to match one measured line of each element, which no shift depends on: S 2p3/2 at 170.2 eV in H2S gas (as given by Jolly, 1980); C 1s at 290.84 eV in CH4 gas (as given by Wang and Chong, 2025); Ru 3d5/2 at 280 eV from the Fermi level in ruthenium (as given by the X-Ray Data Booklet); Al 2p3/2 at 72.7 eV from the Fermi level in aluminium (as given by Preobrajenski et al., 2021).", "known_errors": "Our lab check was on faces of metals, clean and with atoms or small molecules. r²SCAN missed 19 measured shifts of the substrate's own top atoms by 0.07 eV on average, or 20% of their mean size (RPBE by 0.06 eV and PBEsol by 0.06 eV), and by 0.1 at most, and had the right sign in 15 of the 15 of 0.2 eV or more. It missed 34 binding energies by 0.20 eV on average, or 0.05% (RPBE by 0.26 eV and PBEsol by 0.27 eV), and by 0.7 at most. In a change of those from one species or surface to another it missed by 0.29 eV, or 23% of the changes' mean size. That met our own marks. It had no case like this one, with such a species on this sort of substrate, so these values' errors may be larger. The scale of Ru and Al is set in a metallic crystal, and carries over to other materials less well. On such scales r²SCAN's binding energies of gases were off from measurements by -0.1 to +0.1 eV for Sn, -1.2 to -0.3 eV for Ti, -1.1 to -0.3 eV for Cr, +0.3 to +0.4 eV for Fe and +0.2 to +0.9 eV for Co (at most 0.3%), and no other element was tested. A distance between such a line and another element's has that error too, and shifts between like compounds should be surer. On the molecules by which we chose the PAW files, r²SCAN's shifts differed on average from those of all-electron PySCF, whose whole core relaxes, by 0.29 eV for S (6%; 6 molecules; 0.05 eV in the final-state part alone), 0.05 eV for C (1%; 10 molecules; 0.03 eV in the final-state part alone), 0.34 eV for Ru (5%; 3 molecules; 0.07 eV in the final-state part alone) and 0.15 eV for Al (6%; 6 molecules; 0.09 eV in the final-state part alone). In tests on Al, Cu or Ru, a line moved by 0.02 eV on average and 0.07 at most with the holes twice as far apart, at the same coverage (6 holes, in PBEsol); by 0.01 eV on average and 0.02 at most with a finer k-mesh (6 holes, in PBEsol); by 0.04 eV on average and 0.14 at most with a cutoff of 600 eV and exact projectors (6 holes, in r²SCAN). At the top of a tall species the holes' distance moved one by 0.11 eV. No thicker slab of a metal was tested. No shift of a surface species from a free molecule was checked against measurements, and such a one also has the error of the face's vacuum level. The lines are for this coverage, and include the field of the species in the other cells. In three PBEsol tests outside metals, a quarter of the coverage moved a line by 0.14 to 0.37 eV, or 14 to 27% of the species' change to the vacuum level. A line also depends on its structure: bonds 0.02 Å shorter moved one molecule's Hf 4f by 0.22 eV.", "substrate": {"about": "Its own lines are of a hole in a supercell of 128 atoms of the bulk crystal, at the slab's calculated lattice. The scales' crystals have lattices of their own, so even a pure metal's line can differ a little from the one that sets its scale.", "binding_energy_eV": {"Ru 3d5/2": {"r²SCAN": 278.67, "RPBE": 278.71, "PBEsol": 278.68}, "Al 2p3/2": {"r²SCAN": 71.62, "RPBE": 71.71, "PBEsol": 71.67}}, "clean_face's_work_function_eV": {"r²SCAN": 4.75, "RPBE": 4.58, "PBEsol": 4.8}, "work_function_with_the_species_in_r²SCAN_eV": 4.07}, "lines": [{"line": "S 2p3/2", "atom": "S1", "which_is": "S in C4H9S, bonded to C, and to 2 Ru of the surface", "atoms_like_it_with_itself": 1, "bond_lengths_ang": {"C": [1.86], "surface Ru": [2.3, 2.32]}, "height_over_the_clean_face's_outermost_heavy_atom_ang": 1.9, "binding_energy_eV": {"r²SCAN": 162.27, "RPBE": 162.32, "PBEsol": 162.39}, "shifts": [{"from": "free BuSH's S bonded to H and C", "eV": {"r²SCAN": -2.03, "RPBE": -2.11, "PBEsol": -1.89}, "initial-state_part_in_r²SCAN_eV": 1.62, "final-state_part_in_r²SCAN_eV": -3.65}], "in_r²SCAN": {"bader_charge_without_and_with_the_hole_e": [-0.34, -0.34], "species'_gain_of_bader_electrons_with_the_hole": 0.81, "correction_for_the_hole's_images_already_included_eV": -0.01}}, {"line": "C 1s", "atom": "C2", "which_is": "C in C4H9S, bonded to 2 H, C and S", "atoms_like_it_with_itself": 1, "bond_lengths_ang": {"H": [1.09, 1.1], "C": [1.53], "S": [1.86]}, "height_over_the_clean_face's_outermost_heavy_atom_ang": 2.9, "binding_energy_eV": {"r²SCAN": 284.49, "RPBE": 284.48, "PBEsol": 284.53}, "shifts": [{"from": "free BuSH's C bonded to 2 H, C and S", "eV": {"r²SCAN": -2.05, "RPBE": -2.14, "PBEsol": -2.01}, "initial-state_part_in_r²SCAN_eV": 0.76, "final-state_part_in_r²SCAN_eV": -2.81}], "in_r²SCAN": {"bader_charge_without_and_with_the_hole_e": [-0.09, -1.07], "species'_gain_of_bader_electrons_with_the_hole": 0.65, "correction_for_the_hole's_images_already_included_eV": -0.03}}, {"line": "C 1s", "atom": "C3", "which_is": "C in C4H9S, bonded to 2 H and 2 C", "atoms_like_it_with_itself": 2, "bond_lengths_ang": {"H": [1.09, 1.1], "C": [1.52, 1.53]}, "height_over_the_clean_face's_outermost_heavy_atom_ang": 3.4, "binding_energy_eV": {"r²SCAN": 284.7, "RPBE": 284.72, "PBEsol": 284.71}, "shifts": [{"from": "free BuSH's C bonded to 2 H and 2 C (the mean of 2 such atoms, at 290.67 eV in r²SCAN)", "eV": {"r²SCAN": -1.22, "RPBE": -1.32, "PBEsol": -1.22}, "initial-state_part_in_r²SCAN_eV": 0.86, "final-state_part_in_r²SCAN_eV": -2.08}], "in_r²SCAN": {"bader_charge_without_and_with_the_hole_e": [0.0, -1.06], "species'_gain_of_bader_electrons_with_the_hole": 0.5, "range_of_the_like_atoms'_initial-state_shifts_from_this_one_eV": [0.0, 0.22], "correction_for_the_hole's_images_already_included_eV": -0.09}}, {"line": "C 1s", "atom": "C4", "which_is": "C in C4H9S, bonded to 3 H and C", "atoms_like_it_with_itself": 1, "bond_lengths_ang": {"H": [1.09, 1.09, 1.1], "C": [1.52]}, "height_over_the_clean_face's_outermost_heavy_atom_ang": 3.6, "binding_energy_eV": {"r²SCAN": 284.65, "RPBE": 284.67, "PBEsol": 284.59}, "shifts": [{"from": "free BuSH's C bonded to 3 H and C", "eV": {"r²SCAN": -1.24, "RPBE": -1.35, "PBEsol": -1.29}, "initial-state_part_in_r²SCAN_eV": 0.67, "final-state_part_in_r²SCAN_eV": -1.91}], "in_r²SCAN": {"bader_charge_without_and_with_the_hole_e": [0.01, -1.11], "species'_gain_of_bader_electrons_with_the_hole": 0.39, "correction_for_the_hole's_images_already_included_eV": -0.13}}, {"line": "Ru 3d5/2", "atom": "Ru5", "which_is": "surface Ru bonded to H, 6 Al and 4 Ru, and to S of the species", "atoms_like_it_with_itself": 1, "bond_lengths_ang": {"H": [1.78], "Al": [2.61, 2.61, 2.62, 2.62, 2.68, 2.74], "Ru": [2.95, 2.97, 3.1, 3.12], "species S": [2.32]}, "height_over_the_clean_face's_outermost_heavy_atom_ang": 0.2, "binding_energy_eV": {"r²SCAN": 279.1, "RPBE": 279.11, "PBEsol": 279.07}, "shifts": [{"from": "the substrate's own line", "eV": {"r²SCAN": 0.44, "RPBE": 0.4, "PBEsol": 0.39}, "initial-state_part_in_r²SCAN_eV": 0.48, "final-state_part_in_r²SCAN_eV": -0.04}], "in_r²SCAN": {"bader_charge_without_and_with_the_hole_e": [-1.27, -1.21], "correction_for_the_hole's_images_already_included_eV": 0.0}}, {"line": "Ru 3d5/2", "atom": "Ru6", "which_is": "surface Ru bonded to H, 6 Al and 4 Ru", "atoms_like_it_with_itself": 2, "bond_lengths_ang": {"H": [1.84], "Al": [2.57, 2.57, 2.58, 2.58, 2.6, 2.62], "Ru": [2.97, 3.01, 3.02, 3.04]}, "height_over_the_clean_face's_outermost_heavy_atom_ang": 0.1, "binding_energy_eV": {"r²SCAN": 278.61, "RPBE": 278.64, "PBEsol": 278.62}, "shifts": [{"from": "the substrate's own line", "eV": {"r²SCAN": -0.06, "RPBE": -0.07, "PBEsol": -0.07}, "initial-state_part_in_r²SCAN_eV": 0.03, "final-state_part_in_r²SCAN_eV": -0.09}], "in_r²SCAN": {"bader_charge_without_and_with_the_hole_e": [-1.67, -1.52], "correction_for_the_hole's_images_already_included_eV": 0.0}}, {"line": "Ru 3d5/2", "atom": "Ru7", "which_is": "surface Ru bonded to 6 Al and 4 Ru, and to S of the species", "atoms_like_it_with_itself": 1, "bond_lengths_ang": {"Al": [2.56, 2.6, 2.6, 2.62, 2.63, 2.7], "Ru": [2.95, 2.96, 3.04, 3.09], "species S": [2.3]}, "height_over_the_clean_face's_outermost_heavy_atom_ang": 0.1, "binding_energy_eV": {"r²SCAN": 278.99, "RPBE": 279.0, "PBEsol": 278.98}, "shifts": [{"from": "the substrate's own line", "eV": {"r²SCAN": 0.33, "RPBE": 0.29, "PBEsol": 0.29}, "initial-state_part_in_r²SCAN_eV": 0.37, "final-state_part_in_r²SCAN_eV": -0.04}], "in_r²SCAN": {"bader_charge_without_and_with_the_hole_e": [-1.5, -1.39], "correction_for_the_hole's_images_already_included_eV": 0.0}}], "agreement_of_the_functionals": {"shifts_whose_sign_they_agree_on": 6, "shifts_whose_sign_they_disagree_on": 0, "other_shifts_within_0.1_eV_of_zero_in_one_or_more": 1, "their_mean_span": "0.09 eV, or 9% of the shifts' mean size"}, "clean_face's_top_atoms'_binding_energies_in_r²SCAN_eV": ["Ru bonded to 6 Al and 4 Ru, 0.0 Å deep: 278.53", "Ru bonded to 8 Al and 6 Ru, 2.1 Å deep: 278.81"], "structure": {"about": "In Å, with z along the outward normal. The atoms with lines are numbered, and the rest of the species and the slab's nearest atoms follow.", "cell_ang": [[11.907, 0.0, 0.0], [-5.954, 8.42, 0.0], [0.0, 0.0, 21.0]], "atoms": ["S1 0.00 0.00 0.00", "C2 0.01 1.56 1.01", "C3 -1.38 2.01 1.44", "C4 -3.00 3.96 1.63", "Ru5 1.53 -0.18 -1.74", "Ru6 4.50 -0.20 -1.88", "Ru7 -1.41 -0.15 -1.80", "C -1.61 3.50 1.23", "H -3.77 3.43 1.06", "H -3.18 3.77 2.69", "H -3.13 5.03 1.45", "H -0.83 4.09 1.73", "H -1.46 3.73 0.13", "H -1.56 1.76 2.49", "H -2.14 1.46 0.87", "H 0.67 1.34 1.86", "H 0.51 2.34 0.41", "H 3.03 0.22 -0.86", "Ru -1.42 4.04 -1.91", "Al 0.06 1.97 -2.03", "Al -2.92 1.92 -1.95", "Al 6.02 -2.27 -1.94", "Al 6.02 1.87 -1.93", "Al 3.05 -0.20 -4.02", "Al 3.02 -2.31 -1.95", "Al 3.04 1.95 -1.96", "Al -2.89 -2.29 -1.94", "Al 6.01 -0.20 -4.02", "Al 0.06 -2.32 -1.99", "Al 0.06 -0.20 -3.98", "Al -2.92 -0.20 -4.05", "Ru -4.37 -0.20 -1.95", "Ru 4.53 1.91 -4.03", "Ru 4.53 -2.31 -4.03", "Ru -1.43 1.90 -4.04", "Ru -1.43 -2.29 -4.04", "Ru 1.56 1.90 -4.04", "Ru 1.56 4.05 -1.95", "Ru 1.55 -2.29 -4.03", "Ru 1.53 -4.41 -1.95"]}, "run_times": ["the ground state of a slab in VASP, in PBEsol and then RPBE and then r²SCAN (79 atoms): 1,107 s on 16 vCPUs (AMD EPYC).", "a core hole of a slab in VASP, in PBEsol and then RPBE and then r²SCAN, 7 runs (79 atoms): 810 to 1,536 s each on 16 vCPUs (AMD EPYC, Intel Xeon)."]}